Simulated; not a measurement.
{"formula": "Sc2Pd4ZnSn", "space_group": "R-3m", "property": "Mössbauer parameters", "of": {"nucleus": "119Sn"}, "method": {"name": "r²SCAN", "program": "dft", "known_error": "In our tests its isomer shifts missed 27 measured ones by 0.12 mm/s on average, and its splittings were typically a quarter off, and too large for tin(II)."}, "notes": ["The parameters are for atoms at rest. Velocities are for the γ ray of 23.87 keV. The splitting has the sign of eQVzz, for the excited level's tabulated quadrupole moment Q of −132 mb (Stone, IAEA, INDC(NDS)-0833, 2021).", "The isomer shift is against CaSnO₃ or SnO₂, from the density at the nucleus by a straight line that is fitted to the measured shifts of 27 sites. How well it ranks similar crystals hasn't been tested.", "Spin–orbit coupling is left out, which can move the gradients at and beside Sn. In our tests it moved some heavy elements' by next to nothing, and Bi's in Bi₂Se₃ by over half."], "values": {"sites": {"Sn": {"isomer_shift_mm_per_s": 1.43, "quadrupole_splitting_mm_per_s": -0.02, "Vzz_1e21_V_per_m2": 0.24, "asymmetry": 0, "Vzz_axis": "along c (towards a neighbouring Pd)"}}}, "structure": {"cell": {"a": 4.535, "c": 22.411}, "sites": [["Sc", "6c", 0, 0, 0.2519], ["Pd", "6c", 0, 0, 0.1207], ["Pd", "6c", 0, 0, 0.3718], ["Zn", "3a", 0, 0, 0], ["Sn", "3b", 0, 0, 0.5]], "relaxed_in": "r²SCAN", "starting_structure": "a calculated one from the Alexandria database"}, "ground_state": {"method": "r²SCAN", "program": "dft", "energy_above_hull_meV_per_atom": 6, "magnetic_order": "none"}, "notes_on_the_results": {"notes": ["By Löwdin's projections, Sn's valence shell holds 1.37 s and 3.27 p electrons, of which the p orbital along the axis of Vzz holds 1.10 electrons, and the two across it 1.08 each on average. These counts move charge from anions to cations, so they compare only between sites with like neighbours, and to about 0.03 electron. In our tests an imbalance of under 0.2 electron followed the gradient poorly. In a few test crystals an s electron was worth about +3.6 mm/s of shift, and a p electron −0.4."]}, "run_times": {"this_property": ["r²SCAN single point with electric field gradients (8 atoms, 2,916 k-points): 18 s on 16 vCPUs (AMD EPYC).", "r²SCAN single point with electric field gradients (8 atoms, 1,372 k-points): 31 s on 4 vCPUs (AMD EPYC).", "r²SCAN single point (8 atoms, 864 k-points): 24 s on 4 vCPUs (AMD EPYC).", "Together these used 8.5 vCPU-minutes."]}}